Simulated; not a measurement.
{"formula": "BaCeCuTeSe2", "space_group": "Cmcm", "property": "Bader charges", "method": {"name": "r²SCAN+rVV10, with Bader's analysis of the density", "program": "our DFT code", "known_error": "In our tests on over 100 crystals, our DFT code's and VASP's mean charges of an element differed by 0.01 e in the median, and by about 0.3 e at most, in perchlorates, where our DFT code's match a calculation with all the electrons."}, "notes": ["A Bader charge is not an oxidation state: in a salt it's usually smaller, and in an alloy it also counts how the atoms share the space.", "Our own script averages the atoms' charges, and gives any maximum of the density on a bond between two like atoms of a non-metal or metalloid to those atoms.", "The values leave out spin–orbit coupling.", "The remaining notes are on the crystal's structure and ground state.", "r²SCAN leaves the 4f electron of trivalent Ce at the Fermi level, which can make an insulator a metal. A partly filled 4f shell has several states in r²SCAN, and a calculation can end in one that is up to 0.1 eV per atom above the lowest.", "Beside the open 4f shell of trivalent Ce, Eu or Yb, the gap in r²SCAN+rVV10 usually opens at the 4f levels, and was 4 to 8 times too narrow in our tests on five oxides.", "r²SCAN+rVV10 can choose the wrong magnetic order, or give one to a crystal that really has none."], "caution": "The crystal's structure or ground state is in some doubt; see the notes after the results.", "structure": {"cell": {"a": 4.317, "b": 14.31, "c": 11.594}, "sites": [["Ba", "4c", 0, 0.2321, 0.25], ["Ce", "4a", 0, 0, 0], ["Cu", "4c", 0, 0.528, 0.25], ["Te", "4c", 0, 0.9193, 0.25], ["Se", "8f", 0, 0.3707, 0.5773]], "relaxed_in": "r²SCAN+rVV10", "starting_structure": "a calculated one from the Open Quantum Materials Database"}, "values": {"mean_charges_e": {"Ba": 1.44, "Ce": 1.75, "Cu": 0.22, "Te": -1.04, "Se": -1.19}, "mean_basin_volumes_Å3": {"Ba": 28.2, "Ce": 21.3, "Cu": 15.6, "Te": 40.4, "Se": 36.8}}, "ground_state": {"method": "r²SCAN+rVV10", "program": "our DFT code", "energy_above_hull_meV_per_atom": 21, "magnetic_order": "antiferromagnetic", "kind_of_order_is_decided_in_this_method": false}, "notes_on_the_results": {"notes": ["The remaining notes are on the crystal's structure and ground state.", "The magnetic order is undecided, since the states that were compared may fill their orbitals differently."]}, "run_times": {"this_property": ["Our DFT code, r²SCAN+rVV10 single point with Bader charges (24 atoms, 72 k-points, spin-polarised): 6.5 min on 16 vCPUs (Intel Xeon)."]}}